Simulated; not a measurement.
{"film": "amorphous In–Ga–Zn oxide (In:Ga:Zn = 1:4:1)", "defect": "an oxygen vacancy", "method": "Plane-wave PAW DFT in VASP 6.6.1, with the potentials In_d, Ga_d_GW, Zn, O and H, at 450 eV, in a periodic amorphous cell of about 72 metal atoms, made self-consistent at the one k-point (¼, ¼, ¼). Each run begins with a rough one in PBEsol, which in a charged cell gives a BRMIX warning, as it starts from neutral atoms. Every run is a single point at a structure that r²SCAN relaxed in our DFT code, in a cell that a learned potential had quenched. A defect's structure is a minimum from a search about one site. It needn't be the lowest there, nor its charge the stable one. The cell has one defect for about 100 O, and a uniform background cancels any charge. Its O are matched to the perfect film's by the least movement, which also names any vacant site, and a distance from the defect is from the nearest of that site and its H. r²SCAN and LAK are meta-GGAs, and HSE06 is a screened hybrid. A shift is a core electron's binding energy, as XPS sees it, less its element's mean in the perfect cell. An initial-state shift has no hole, and is that of the depth of r²SCAN's 1s level, for the metals too. A shift with the hole comes from the cost in total energy of taking an electron from one atom's O 1s, In 3d, Ga 2p or Zn 2p shell and out of the cell, while the valence electrons relax, without spin, and the atoms and the other core electrons are held. That cost less the 1s level's depth is set against its mean over eight O, or two atoms of that metal, drawn at random from the perfect cell, and the difference is added to the initial-state shift. A defect's cell is aligned with the perfect one on the levels of the half of the atoms that lie furthest from the defect. The atoms described are any hydroxyl's O, the nearest metal to any H on metal and, where electrons are trapped, the nearby metal or pair of metals whose spheres gain most s electrons in r²SCAN. Beside an H, those must also match the metals that hold the electrons in our DFT code. If that leaves no O or no metal, the most changed one is added, which is that within 4 Å whose 1s level the defect moves most, up or down. In, Ga and Zn count as bonded to O within 2.65, 2.35 and 2.5 Å, and to H within 2.45, 2.2 and 2.25, and H to O within 1.3.", "film's_making": "The film is modelled by 8 cubic, periodic and stoichiometric cells of 174 atoms, with no surface and no hydrogen of their own. A learned potential cooled each from a melt, at 10 K/ps from 1,900 to 700 K, at no pressure. r²SCAN relaxed the cells to zero pressure, though a cube keeps a shear stress of about 1 GPa, and aged them: it put a vacancy (neutral, and +2) or a proton at each O, or a hydride beside each metal atom, relaxed, undid that and relaxed again, and kept any form that was over 0.04 eV lower with no O–O or metal–metal bond. A wider search can still find lower ones. A sputtered or ALD film isn't made so, and its structure may differ.", "known_errors": "An initial-state shift can have the wrong sign beside a defect: in our first 450 or so defects, r²SCAN's hole added 0.4 to 1.0 eV at a hydroxyl, and took 0.3 to 1.0 eV from a metal with trapped electrons, 0.2 ± 0.1 from a hydride's metal and 0.1 ± 0.2 from an O beside a vacancy. Beside a charged defect that was alone, with no free carriers, the shifts would be roughly 0.2 eV higher for each positive charge and lower for each negative one, which can be 100% of them, and that isn't added. The few drawn atoms leave the zero of the shifts with a hole unsure by about 0.04 eV, or 8% of a shift of 0.5 eV. In five defects' cells, a cutoff of 600 eV or four k-points moved r²SCAN's shifts by at most 0.01 eV, or 2% of their mean size. Between gases, such shifts were within about 5% of those of PySCF with all electrons, though each metal had only two or three gases. No larger cell was tried, and no second code has repeated a film.", "lab_check": "Against hydroxyls' measured O 1s shifts in eight crystalline hydroxides and oxyhydroxides, r²SCAN's were 14% (0.16 eV) off on average, mostly too small, which passes our bar of 25%. LAK's and HSE06's were 12% off. In amorphous InGaZnO₄, ZnGa₂O₄ and ZnAl₂O₄, seven separations of O 1s from a metal's line, less the same in that metal's own oxide, were 92% (0.23 eV) off in r²SCAN, which misses that bar, though the sources themselves scatter by 0.1 to 0.3 eV. The shifts of metal–metal bonds in GaSe and InSe had the right sign and were 33% too small, but are too few for a test. No shift at a vacancy or a hydride was checked.", "series": "XPS shifts: oxygen vacancies in amorphous In–Ga–Zn oxide (In:Ga:Zn = 1:4:1)", "cell": {"name": "cell 3, site 134", "atoms_with_no_defect": "In12 Ga48 Zn12 O102", "side_Å": 12.95, "film's_density_g/cm³": 5.53}, "charge": "+2", "metals_about_the_vacant_site_in_the_perfect_film": "InGaZn", "atoms_within_4_Å_of_the_defect_or_described_below,_by_their_numbers_in_this_cell,_xyz_in_Å": "the vacant site: 0.00 0.00 0.00; O 134: -0.87 1.24 -0.85; Ga 22: 0.86 0.88 -1.54; O 147: 2.24 -0.02 -0.52; Zn 64: -1.99 0.95 0.66; In 3: 2.12 -1.11 1.40; O 77: -0.17 -0.09 -2.83; O 142: 1.55 0.81 2.29; O 76: -1.43 -0.16 2.64; Ga 25: -0.16 1.20 2.80; O 96: -2.60 -1.01 -1.28; Zn 63: -1.21 -2.10 1.93; O 132: -0.97 2.45 1.65; O 73: 1.44 2.62 -0.90; Ga 51: -1.95 0.42 -2.41; Zn 62: -0.13 3.37 0.00; O 102: -1.12 -3.18 0.18; O 159: 0.68 -2.26 2.47; Ga 27: -1.73 -2.61 -1.47; Zn 69: 3.06 1.80 0.03; O 123: -0.16 -2.76 -2.46; O 162: 2.34 1.06 -2.93; O 150: -3.79 0.40 0.78", "about_this_form": ["The film doesn't go back once this defect is undone, so its changes include a lasting rearrangement."], "atoms": [{"line": "O 1s of atom 102", "is": "the most changed O within 4 Å", "neighbours_(and_how_many_O_each_metal_has)": "Ga at 1.85 Å (4 O), In at 2.06 Å (4 O), Zn at 2.06 Å (4 O)", "from_the_defect_Å": 3.37, "in_the_perfect_film": "Ga at 1.89 Å (5 O), Zn at 1.96 Å (4 O), In at 2.07 Å (5 O)", "moved_from_there_Å": 0.39, "initial-state_shift_in_r²SCAN_eV": 0.41, "of_which_the_change_from_the_perfect_film_eV": 0.69, "shift_with_the_hole_eV": {"r²SCAN": 0.24, "LAK": 0.25, "HSE06": 0.27}}, {"line": "Zn 2p of atom 63", "is": "the most changed metal within 4 Å", "neighbours": "O at 1.95, 1.97, 2.06 and 2.08 Å; nearest metal Ga at 3.05 Å", "from_the_defect_Å": 3.1, "in_the_perfect_film": "O at 1.96, 1.96, 1.98 and 2.00 Å; nearest metal Zn at 2.95 Å", "moved_from_there_Å": 0.12, "initial-state_shift_in_r²SCAN_eV": 0.52, "of_which_the_change_from_the_perfect_film_eV": 0.47, "shift_with_the_hole_eV": {"r²SCAN": 0.48, "LAK": 0.49, "HSE06": 0.53}}], "other_atoms_within_4_Å": {"columns": "the atom (and its neighbours), its distance from the defect in Å, its initial-state shift in r²SCAN, and the change in that from the perfect film, in eV", "rows": ["O 134 (Ga2Zn2, was Ga3) 1.74 -0.57 -0.54", "Ga 22 (5 O) 1.97 -0.12 -0.06", "O 147 (InGa2Zn) 2.30 0.45 0.49", "Zn 64 (4 O) 2.30 0.34 -0.16", "In 3 (5 O, was 6 O) 2.77 0.62 0.33", "O 77 (Ga3) 2.83 -0.38 -0.25", "O 142 (InGa2) 2.88 0.50 0.35", "O 76 (Ga2Zn2) 3.01 0.51 0.16", "Ga 25 (4 O) 3.05 0.12 0.21", "O 96 (Ga3, was Ga3Zn) 3.07 0.08 0.24", "O 132 (GaZn3, was GaZn2) 3.11 0.22 0.29", "O 73 (InGaZn2) 3.13 -0.23 -0.21", "Ga 51 (5 O) 3.13 -0.01 0.06", "Zn 62 (5 O, was 4 O) 3.37 0.05 0.02", "O 159 (InGaZn) 3.42 0.32 0.34", "Ga 27 (4 O, was 5 O) 3.45 0.14 0.22", "Zn 69 (4 O) 3.55 0.03 0.09", "O 123 (Ga3, was InGa2Zn) 3.70 0.05 -0.06", "O 162 (InGa3, was Ga3) 3.89 0.07 0.10", "O 150 (Ga2Zn2, was GaZn2) 3.89 -0.17 0.20"]}, "initial-state_shifts_in_r²SCAN_of_the_cell's_101_O": {"mean_change_from_the_perfect_film_of_the_13_within_4_Å_eV": 0.14, "greatest_eV": {"here": 0.77, "at_the_same_sites_in_the_perfect_film": 0.74}, "number_over_+0.8_eV": {"here": 0, "at_the_same_sites_in_the_perfect_film": 0}}, "rough_addition_to_the_shifts_beside_the_defect_if_it_were_alone,_with_no_background_or_free_carriers,_as_a_point_charge_in_the_film's_calculated_static_permittivity_eV": 0.43, "mean_seconds_for_one_hole_on_16_vCPUs,_with_the_last_two_starting_from_r²SCAN's_orbitals": {"the start in PBEsol": 312, "r²SCAN": 494, "LAK": 513, "HSE06": 3109}, "run_times": ["r²SCAN ground state, with core levels and field gradients, in VASP, 2 runs (173 to 174 atoms): 677 to 761 s each on 16 vCPUs (AMD EPYC, Intel Xeon).", "single points with a core hole in r²SCAN, then LAK, then HSE06, in VASP, 2 runs (173 atoms): 3,951 to 4,907 s each on 16 vCPUs (AMD EPYC).", "LAK ground state, with core levels and field gradients, in VASP (173 atoms): 909 s on 16 vCPUs (AMD EPYC).", "HSE06 ground state, with core levels and field gradients, in VASP (173 atoms): 3,730 s on 16 vCPUs (AMD EPYC)."]}